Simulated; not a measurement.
{"material": "amorphous Zn₂₈Sn₂₇Ga₂₄In₂₁ oxide", "family": "amorphous oxide semiconductors", "design": {"base": "In", "second": "Ga", "second_percent": 24, "third": "Sn", "third_percent": 27, "fourth": "Zn", "fourth_percent": 28}, "nominal_atomic_percent": {"Ga": 9.62, "In": 8.42, "O": 59.92, "Sn": 10.82, "Zn": 11.22}, "method": "One cell of this glass, which learned potentials quenched from the melt and DFT then relaxed. One cell's values scatter about the glass's. Springs kept the hot anions from pairing. So fast a quench leaves more disorder than a real glass has, and the composition may really crystallise or unmix. VASP then calculated the cells in r²SCAN+rVV10 at one k-point, without spin. A cell counts as relaxed if no force is over 0.15 eV/Å. A learned potential proposes how the ions follow a strain or a field, and directions in which it slides are pinned. That can leave one cell's modulus a fifth too high. The moduli are Voigt's averages, an upper bound. Neighbours are counted within 1.32 times the cation's usual distance to its three nearest anions, and their means are over the cations. The mean bond length averages each kind of bond's median. The formation energy is from the elements' crystals and molecules, whose runs had their own cutoff and k-meshes, with no correction. The electrons' responses are plain r²SCAN's. ε∞ is from our DFT code, by perturbation theory on a 3×3×3 mesh, with the cells as VASP had relaxed them. The ions' part of κ is VASP's, with Born charges from a finite field at one k-point. The spectrum is VASP's, of independent electrons on a 3×3×3 mesh, with the empty bands raised by HSE06's shift. Tauc's line is fitted where α is 30,000 to 200,000 per cm, and no gap is given where it ends well below the cells' lowest transitions. The index is at 633 nm, from our DFT code's ε∞, with that spectrum's dispersion.", "check_against_measurements": {"summary": "Against measurements on dense films and bulk glasses of oxides and oxynitrides, this method's mean error, and its root-mean-square error in a change, were: density 1% low and 5% (45 cases); Young's modulus 18% low and 21% (29 cases); index 1% high and 3% (34 cases); dielectric constant κ 3% low and 37% (76 cases); Tauc gap 13% low and 23% (31 cases, and 1 with no value). Over amorphous materials of all sorts, they were 1% high and 2% for 50 bond lengths, and 1% high and 13% for 53 coordination numbers. No formation energy or thermal conductivity was compared. Those cases had ε∞ from VASP's finite field at one k-point, so the index and κ with our DFT code's ε∞ haven't been compared with measurements.", "properties": {"density": {"bar": "met", "least_change_taken_as_resolved": "12%"}, "Young's modulus": {"bar": "missed, with an error in a change of 21% (23% among films), against a bar of 11% and 64% for predicting no change", "least_change_taken_as_resolved": "26%"}, "refractive index": {"bar": "missed, with an error in a change of 4.1% among films, against a bar of 3.5% and 19% for predicting no change", "least_change_taken_as_resolved": "7%"}, "dielectric constant κ": {"bar": "missed, with an error in a change of 37% (45% among films), against a bar of 15% and 90% for predicting no change", "least_change_taken_as_resolved": "57%"}, "mean bond length": {"bar": "missed, with an error in a change of 2.7% among films, against a bar of 2% and 22% for predicting no change", "least_change_taken_as_resolved": "4%"}, "mean coordination number": {"bar": "missed, with an error in a change of 13% (15% among films), against a bar of 10% and 69% for predicting no change", "least_change_taken_as_resolved": "17%"}}}, "atoms_in_the_cell": {"Ga": 10, "In": 8, "O": 60, "Sn": 11, "Zn": 11}, "density_g_per_cm3": 6.097, "youngs_modulus_gpa": 102.851, "mean_coordination": 4.975, "mean_bond_length_angstrom": 2.022, "formation_energy_ev_per_atom": -1.793, "static_dielectric_constant": 15.433, "refractive_index": 2.081, "bulk_modulus_gpa": 90.483, "shear_modulus_gpa": 39.24, "electronic_dielectric_constant": 4.128, "hse06_gap_between_levels_at_gamma_ev": 2.599, "failures": [], "structure_from_the_learned_potential": {"cubic_cell_side_angstrom": 10.802, "positions_angstrom": {"Ga": [[0.935, 5.387, 8.398], [9.988, 6.827, 0.095], [2.179, 8.233, 8.03], [8.26, 3.86, 4.818], [8.546, 3.247, 7.766], [6.228, 9.231, 3.877], [8.815, 6.952, 3.518], [2.496, 10.568, 3.366], [0.502, 3.113, 5.696], [4.215, 10.146, 8.409]], "In": [[7.179, 1.584, 2.486], [3.673, 3.444, 3.602], [10.776, 8.733, 5.512], [9.084, 9.912, 1.231], [3.736, 6.955, 1.899], [2.262, 2.134, 8.805], [1.534, 4.259, 0.732], [1.759, 10.042, 0.251]], "O": [[5.379, 7.88, 1.108], [7.436, 9.171, 10.799], [10.081, 10.68, 5.626], [2.23, 6.412, 3.323], [10.419, 6.504, 9.067], [1.425, 1.777, 6.721], [8.329, 0.928, 0.201], [4.842, 5.297, 2.985], [1.728, 7.683, 6.05], [7.793, 7.405, 8.736], [3.83, 8.72, 7.197], [2.454, 6.434, 8.407], [3.987, 3.104, 9.983], [10.638, 2.949, 1.302], [6.981, 10.04, 5.306], [3.872, 6.031, 5.643], [6.512, 10.363, 2.478], [2.038, 8.182, 1.23], [3.608, 10.478, 4.799], [0.128, 5.819, 1.364], [6.044, 9.906, 8.306], [8.788, 10.386, 8.349], [2.839, 9.358, 9.42], [8.47, 5.169, 3.501], [10.213, 8.667, 10.488], [1.89, 3.961, 4.595], [8.555, 4.634, 6.542], [5.255, 2.477, 2.199], [9.731, 2.293, 6.768], [9.007, 0.55, 2.977], [7.434, 2.218, 4.568], [4.283, 2.555, 5.367], [1.217, 9.231, 3.745], [3.132, 5.575, 0.448], [6.277, 7.152, 6.367], [6.896, 2.398, 7.736], [1.608, 1.315, 3.788], [3.786, 1.016, 7.825], [4.676, 8.102, 3.899], [2.724, 3.003, 1.842], [9.075, 8.02, 6.616], [0.304, 1.112, 9.214], [10.114, 3.057, 4.184], [8.287, 6.244, 0.439], [0.201, 0.054, 1.384], [4.787, 4.657, 7.813], [10.518, 6.936, 4.327], [2.405, 1.143, 10.598], [6.052, 5.089, 0.038], [0.702, 4.841, 6.637], [9.044, 3.511, 9.479], [6.354, 4.534, 5.172], [3.467, 10.654, 1.781], [0.521, 9.272, 7.743], [1.303, 3.942, 9.461], [7.787, 3.432, 1.592], [9.581, 8.07, 2.205], [7.129, 7.528, 3.766], [5.038, 6.925, 9.293], [5.36, 0.459, 10.607]], "Sn": [[6.665, 7.259, 10.454], [7.157, 0.034, 9.645], [10.756, 1.549, 2.803], [5.605, 6.34, 4.608], [1.905, 5.832, 5.265], [3.993, 1.767, 0.75], [10.527, 0.557, 7.441], [9.57, 8.439, 8.557], [4.329, 5.058, 9.739], [5.585, 3.319, 6.598], [0.758, 7.593, 2.625]], "Zn": [[6.1, 4.352, 1.883], [7.972, 6.365, 7.023], [8.361, 0.569, 5.02], [6.992, 8.955, 6.856], [3.145, 1.071, 5.977], [4.596, 6.767, 7.4], [5.215, 9.789, 1.146], [9.925, 2.015, 10.435], [7.842, 4.351, 10.605], [9.511, 4.314, 2.154], [3.394, 8.646, 5.304]]}}, "structure_relaxed_by_dft": {"cubic_cell_side_angstrom": 10.781, "positions_angstrom": {"Ga": [[0.916, 5.354, 8.395], [9.963, 6.833, 0.107], [2.194, 8.175, 8.021], [8.244, 3.847, 4.805], [8.54, 3.235, 7.763], [6.188, 9.224, 3.857], [8.787, 6.945, 3.505], [2.506, 10.542, 3.35], [0.507, 3.092, 5.689], [4.212, 10.121, 8.392]], "In": [[7.154, 1.594, 2.489], [3.675, 3.423, 3.594], [10.755, 8.704, 5.509], [9.041, 9.915, 1.233], [3.735, 6.959, 1.909], [2.255, 2.133, 8.784], [1.529, 4.255, 0.745], [1.717, 10.019, 0.221]], "O": [[5.383, 7.875, 1.113], [7.426, 9.181, 10.74], [10.077, 10.653, 5.598], [2.218, 6.392, 3.321], [10.415, 6.516, 9.055], [1.434, 1.753, 6.717], [8.316, 0.951, 0.18], [4.824, 5.281, 2.981], [1.709, 7.638, 6.077], [7.785, 7.375, 8.722], [3.828, 8.697, 7.168], [2.476, 6.362, 8.432], [3.948, 3.129, 9.959], [10.619, 2.949, 1.305], [6.949, 10.041, 5.288], [3.864, 6.022, 5.639], [6.52, 10.348, 2.451], [2.029, 8.176, 1.229], [3.639, 10.442, 4.779], [0.117, 5.809, 1.374], [6.042, 9.876, 8.286], [8.77, 10.371, 8.31], [2.831, 9.323, 9.402], [8.432, 5.162, 3.491], [10.204, 8.681, 10.471], [1.892, 3.936, 4.585], [8.548, 4.62, 6.533], [5.235, 2.475, 2.195], [9.722, 2.275, 6.761], [8.985, 0.563, 2.969], [7.408, 2.203, 4.576], [4.262, 2.536, 5.367], [1.249, 9.189, 3.769], [3.118, 5.576, 0.467], [6.287, 7.14, 6.336], [6.894, 2.352, 7.763], [1.611, 1.307, 3.805], [3.804, 1.029, 7.813], [4.644, 8.072, 3.866], [2.701, 2.981, 1.845], [9.052, 8.007, 6.6], [0.303, 1.086, 9.207], [10.092, 3.054, 4.18], [8.261, 6.246, 0.46], [0.204, 0.047, 1.405], [4.855, 4.655, 7.805], [10.492, 6.915, 4.322], [2.397, 1.132, 10.561], [6.018, 5.098, 0.02], [0.7, 4.815, 6.631], [9.044, 3.543, 9.469], [6.332, 4.507, 5.173], [3.472, 10.642, 1.765], [0.526, 9.256, 7.732], [1.257, 3.906, 9.462], [7.763, 3.425, 1.579], [9.563, 8.076, 2.201], [7.101, 7.523, 3.751], [5.014, 6.961, 9.276], [5.35, 0.486, 10.567]], "Sn": [[6.648, 7.262, 10.429], [7.142, 0.086, 9.591], [10.742, 1.554, 2.804], [5.598, 6.315, 4.594], [1.902, 5.803, 5.256], [3.977, 1.772, 0.738], [10.515, 0.539, 7.426], [9.547, 8.432, 8.544], [4.281, 5.093, 9.697], [5.584, 3.265, 6.596], [0.756, 7.58, 2.623]], "Zn": [[6.08, 4.355, 1.865], [7.967, 6.346, 7.009], [8.355, 0.556, 5.004], [6.987, 8.946, 6.833], [3.142, 1.039, 5.964], [4.636, 6.76, 7.377], [5.205, 9.783, 1.119], [9.925, 2.033, 10.415], [7.801, 4.351, 10.576], [9.48, 4.322, 2.134], [3.366, 8.606, 5.28]]}}, "run_times": ["r²SCAN response to a field in our DFT code, 4 runs (100 to 102 atoms): 28 to 35 s each on one H100."]}